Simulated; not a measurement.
{"formula": "MnAu8Al2", "space_group": "P-1", "property": "electric field gradients and quadrupole couplings", "method": {"name": "r²SCAN", "program": "dft", "known_error": "These runs use the DFT code's usual PAW data, as the ground state did."}, "notes": ["The gradients are for atoms at rest. Vzz is the tensor's principal value of largest size. A coupling is the size of eQVzz/h, for the isotope's tabulated quadrupole moment Q (Stone, IAEA, INDC(NDS)-0833, 2021). A site's number counts its element's sites in the structure's order.", "Spin–orbit coupling is left out, which can move the gradients at and beside Au. In our tests it moved some heavy elements' by next to nothing, and Bi's in Bi₂Se₃ by over half.", "The gradients are those of the magnetic state, whose order, uneven filling of the orbitals or slight distortion can give a site a gradient or an asymmetry that the structure's symmetry forbids. Where it makes a site's atoms differ, the largest is given. An NQR line leaves out the hyperfine field of that order, which would split it.", "The remaining notes are on the crystal's structure and ground state.", "r²SCAN can give a metal moments that are too large, or that the real one lacks, and can choose the wrong order."], "caution": "Some of these results are doubtful; see the notes after them.", "values": {"sites": {"Mn": {"Vzz_1e21_V_per_m2": 5.45, "asymmetry": 0.19, "isotope": "55Mn", "quadrupole_coupling_size_MHz": 43.5, "highest_NQR_line_MHz": 13.0}, "Au1": {"Vzz_1e21_V_per_m2": -15.2, "asymmetry": 0.93, "Vzz_axis": "towards a neighbouring Au", "isotope": "197Au", "quadrupole_coupling_size_MHz": 201, "highest_NQR_line_MHz": 114}, "Au2": {"Vzz_1e21_V_per_m2": 9.63, "asymmetry": 0.89, "Vzz_axis": "at 61° to its shortest bond (to Al)", "isotope": "197Au", "quadrupole_coupling_size_MHz": 127, "highest_NQR_line_MHz": 71.6}, "Au3": {"Vzz_1e21_V_per_m2": 7.82, "asymmetry": 0.4, "Vzz_axis": "at 46° to its shortest bond (to Al)", "isotope": "197Au", "quadrupole_coupling_size_MHz": 103, "highest_NQR_line_MHz": 53.1}, "Au4": {"Vzz_1e21_V_per_m2": -10.1, "asymmetry": 0.64, "Vzz_axis": "at 52° to its shortest bond (to Al)", "isotope": "197Au", "quadrupole_coupling_size_MHz": 134, "highest_NQR_line_MHz": 71.2}, "Al": {"Vzz_1e21_V_per_m2": -0.87, "asymmetry": 0.77, "isotope": "27Al", "quadrupole_coupling_size_MHz": 3.09, "highest_NQR_line_MHz": 0.849}}}, "structure": {"cell": {"a": 4.869, "b": 6.018, "c": 7.426, "alpha": 108.91, "beta": 106.73, "gamma": 97.99}, "sites": [["Mn", "1a", 0, 0, 0], ["Au", "2i", 0.1813, 0.9608, 0.3788], ["Au", "2i", 0.2154, 0.447, 0.3392], ["Au", "2i", 0.2956, 0.6431, 0.0429], ["Au", "2i", 0.3723, 0.8608, 0.7642], ["Al", "2i", 0.2637, 0.3762, 0.679]], "relaxed_in": "r²SCAN", "starting_structure": "a calculated one from the Alexandria database"}, "ground_state": {"method": "r²SCAN", "program": "dft", "energy_above_hull_meV_per_atom": 25, "magnetic_order": "ferromagnetic", "kind_of_order_is_decided_in_this_method": false}, "notes_on_the_results": {"notes": ["By Löwdin's projections in the DFT code, Au1's d orbitals hold 9.69 electrons, and dxy + dx²−y² − (dxz + dyz)/2 − dz² is +0.02, with z along the axis of Vzz; Au2's d orbitals hold 9.68 electrons, and dxy + dx²−y² − (dxz + dyz)/2 − dz² is −0.02, with z along the axis of Vzz; Au4's d orbitals hold 9.74 electrons, and dxy + dx²−y² − (dxz + dyz)/2 − dz² is +0.03, with z along the axis of Vzz. These counts move charge from anions to cations, so they compare only between sites with like neighbours, and to about 0.03 electron. A positive imbalance makes Vzz more positive, but uneven p orbitals, which aren't counted, often outweigh it.", "The gradient at Au1, Au2, Au3 and Au4 is less sure than the known error says. Those of linear gold(I) were 11 to 38% too small, and those of square-planar gold(III) up to 1.9 mm/s off, most of all where the measured one is near zero.", "At Mn and Al, a coarser mesh of k-points may change the gradient by up to a quarter, or by 0.04 × 10²¹ V/m² where it is small.", "Where the asymmetry is near 1, Vzz's sign and axis say little.", "The remaining notes are on the crystal's structure and ground state.", "The magnetic order is undecided, since the lowest states are too close to rank with confidence."]}, "run_times": {"this_property": ["r²SCAN single point with electric field gradients (11 atoms, 1,134 k-points, spin-polarised): 6.5 min on 16 vCPUs (Intel Xeon).", "r²SCAN single point with electric field gradients on a coarser k-mesh as a check (11 atoms, 539 k-points, spin-polarised): 3.6 min on 16 vCPUs (Intel Xeon).", "r²SCAN single point (11 atoms, 560 k-points, spin-polarised): 2.2 min on 16 vCPUs (AMD EPYC).", "Together these used 3.3 vCPU-hours."]}}